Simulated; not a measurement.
{"material": "amorphous Zn₃₉Sn₃₄Ga₂₇ oxide", "family": "amorphous oxide semiconductors", "design": {"base": "Zn", "second": "Ga", "second_percent": 27, "third": "Sn", "third_percent": 34, "fourth": null, "fourth_percent": 0}, "nominal_atomic_percent": {"Ga": 10.91, "O": 59.6, "Sn": 13.74, "Zn": 15.76}, "method": "One cell of this glass, which learned potentials quenched from the melt and DFT then relaxed. One cell's values scatter about the glass's. Springs kept the hot anions from pairing. So fast a quench leaves more disorder than a real glass has, and the composition may really crystallise or unmix. VASP then calculated the cells in r²SCAN+rVV10 at one k-point, without spin. A cell counts as relaxed if no force is over 0.15 eV/Å. A learned potential proposes how the ions follow a strain or a field, and directions in which it slides are pinned. That can leave one cell's modulus a fifth too high. The moduli are Voigt's averages, an upper bound. Neighbours are counted within 1.32 times the cation's usual distance to its three nearest anions, and their means are over the cations. The mean bond length averages each kind of bond's median. The formation energy is from the elements' crystals and molecules, whose runs had their own cutoff and k-meshes, with no correction. The electrons' responses are plain r²SCAN's. ε∞ is from our DFT code, by perturbation theory on a 3×3×3 mesh, with the cells as VASP had relaxed them. The ions' part of κ is VASP's, with Born charges from a finite field at one k-point. The spectrum is VASP's, of independent electrons on a 3×3×3 mesh, with the empty bands raised by HSE06's shift. Tauc's line is fitted where α is 30,000 to 200,000 per cm, and no gap is given where it ends well below the cells' lowest transitions. The index is at 633 nm, from our DFT code's ε∞, with that spectrum's dispersion.", "check_against_measurements": {"summary": "Against measurements on dense films and bulk glasses of oxides and oxynitrides, this method's mean error, and its root-mean-square error in a change, were: density 1% low and 5% (45 cases); Young's modulus 18% low and 21% (29 cases); index 1% high and 3% (34 cases); dielectric constant κ 3% low and 37% (76 cases); Tauc gap 13% low and 23% (31 cases, and 1 with no value). Over amorphous materials of all sorts, they were 1% high and 2% for 50 bond lengths, and 1% high and 13% for 53 coordination numbers. No formation energy or thermal conductivity was compared. Those cases had ε∞ from VASP's finite field at one k-point, so the index and κ with our DFT code's ε∞ haven't been compared with measurements.", "properties": {"density": {"bar": "met", "least_change_taken_as_resolved": "12%"}, "Young's modulus": {"bar": "missed, with an error in a change of 21% (23% among films), against a bar of 11% and 64% for predicting no change", "least_change_taken_as_resolved": "26%"}, "refractive index": {"bar": "missed, with an error in a change of 4.1% among films, against a bar of 3.5% and 19% for predicting no change", "least_change_taken_as_resolved": "7%"}, "dielectric constant κ": {"bar": "missed, with an error in a change of 37% (45% among films), against a bar of 15% and 90% for predicting no change", "least_change_taken_as_resolved": "57%"}, "mean bond length": {"bar": "missed, with an error in a change of 2.7% among films, against a bar of 2% and 22% for predicting no change", "least_change_taken_as_resolved": "4%"}, "mean coordination number": {"bar": "missed, with an error in a change of 13% (15% among films), against a bar of 10% and 69% for predicting no change", "least_change_taken_as_resolved": "17%"}}}, "atoms_in_the_cell": {"Ga": 12, "O": 62, "Sn": 14, "Zn": 16}, "density_g_per_cm3": 5.844, "youngs_modulus_gpa": 109.96, "mean_coordination": 4.833, "mean_bond_length_angstrom": 1.996, "formation_energy_ev_per_atom": -1.758, "static_dielectric_constant": 12.659, "refractive_index": 2.068, "bulk_modulus_gpa": 103.052, "shear_modulus_gpa": 41.583, "electronic_dielectric_constant": 4.044, "hse06_gap_between_levels_at_gamma_ev": 1.992, "failures": [], "structure_from_the_learned_potential": {"cubic_cell_side_angstrom": 10.905, "positions_angstrom": {"Ga": [[1.161, 1.889, 2.857], [1.084, 0.654, 8.985], [5.175, 5.519, 3.679], [4.619, 4.549, 10.022], [6.514, 6.611, 0.353], [3.428, 3.804, 1.554], [6.247, 6.198, 8.459], [2.821, 5.992, 6.117], [10.87, 10.298, 2.951], [9.611, 6.253, 10.363], [7.786, 6.006, 6.015], [4.028, 2.673, 4.584]], "O": [[6.202, 5.665, 2.02], [8.375, 6.567, 0.768], [0.163, 7.851, 6.961], [4.439, 5.847, 8.569], [4.637, 2.908, 0.445], [10.033, 6.521, 3.272], [10.016, 2.094, 0.819], [4.069, 3.22, 8.789], [4.145, 3.965, 3.271], [9.635, 5.314, 8.785], [5.91, 8.333, 0.892], [1.357, 0.215, 2.015], [6.213, 1.76, 7.434], [3.183, 7.665, 7.008], [2.444, 1.762, 4.233], [5.68, 9.033, 4.921], [6.401, 5.096, 10.116], [1.666, 8.563, 1.086], [3.902, 8.956, 10.114], [6.673, 2.288, 2.856], [6.413, 10.495, 2.451], [5.731, 9.831, 7.693], [4.506, 5.867, 5.438], [8.876, 1.909, 8.803], [1.635, 4.963, 7.076], [1.631, 6.841, 9.39], [10.066, 7.948, 9.866], [5.202, 0.288, 10.526], [1.129, 2.553, 9.105], [8.689, 2.779, 6.249], [7.545, 8.052, 2.995], [2.536, 10.043, 5.278], [10.892, 0.814, 4.198], [7.41, 1.913, 0.316], [8.515, 10.038, 7.677], [0.519, 8.77, 3.831], [1.651, 6.701, 4.802], [0.708, 10.55, 7.422], [3.865, 3.519, 6.182], [6.58, 7.255, 6.876], [6.723, 7.608, 9.543], [2.885, 1.169, 7.277], [7.009, 5.487, 4.436], [7.749, 0.035, 5.429], [4.927, 1.077, 4.905], [10.588, 10.671, 9.858], [1.725, 6.061, 2.175], [3.467, 5.216, 0.378], [9.701, 5.426, 5.835], [10.887, 5.107, 0.344], [3.89, 0.821, 1.921], [9.043, 4.326, 2.559], [3.574, 9.341, 2.66], [8.635, 7.761, 5.582], [0.41, 3.559, 3.805], [2.453, 0.482, 10.182], [0.725, 2.485, 6.448], [9.68, 10.024, 1.601], [4.235, 7.081, 3.165], [7.088, 4.792, 7.405], [1.622, 3.242, 1.608], [7.761, 10.065, 10.53]], "Sn": [[2.967, 10.182, 0.788], [5.758, 1.31, 1.315], [8.055, 1.072, 7.153], [10.553, 7.306, 5.077], [10.28, 3.558, 5.473], [2.244, 7.774, 3.071], [5.896, 9.436, 9.807], [8.052, 6.108, 2.777], [2.394, 3.161, 7.592], [0.089, 4.932, 2.359], [7.257, 9.143, 6.311], [8.963, 0.794, 10.568], [5.58, 8.628, 2.891], [1.416, 0.701, 5.763]], "Zn": [[10.828, 9.079, 0.279], [1.858, 6.361, 0.239], [0.415, 3.164, 10.78], [8.255, 2.847, 1.772], [3.992, 1.609, 9.833], [4.81, 7.724, 5.994], [3.372, 7.463, 9.001], [6.73, 0.804, 4.053], [8.579, 3.802, 8.344], [0.391, 6.186, 8.128], [5.531, 3.554, 7.205], [7.89, 9.297, 1.47], [4.773, 0.5, 6.879], [1.814, 8.934, 6.729], [3.617, 0.032, 3.806], [10.096, 9.142, 8.329]]}}, "structure_relaxed_by_dft": {"cubic_cell_side_angstrom": 10.883, "positions_angstrom": {"Ga": [[1.145, 1.884, 2.825], [1.075, 0.65, 8.953], [5.173, 5.507, 3.68], [4.621, 4.524, 10.002], [6.486, 6.592, 0.353], [3.418, 3.831, 1.551], [6.242, 6.18, 8.432], [2.832, 5.97, 6.122], [10.825, 10.279, 2.928], [9.578, 6.233, 10.338], [7.785, 5.995, 6.011], [4.015, 2.666, 4.571]], "O": [[6.188, 5.633, 2.012], [8.352, 6.574, 0.778], [0.155, 7.833, 6.948], [4.427, 5.821, 8.542], [4.633, 2.919, 0.444], [10.023, 6.516, 3.252], [10.028, 2.075, 0.862], [4.048, 3.202, 8.766], [4.131, 3.965, 3.268], [9.593, 5.303, 8.751], [5.882, 8.318, 0.897], [1.346, 0.202, 1.99], [6.197, 1.76, 7.429], [3.187, 7.652, 7.007], [2.431, 1.746, 4.211], [5.672, 9.041, 4.914], [6.411, 5.069, 10.087], [1.665, 8.526, 1.08], [3.893, 8.945, 10.103], [6.652, 2.305, 2.866], [6.4, 10.487, 2.444], [5.722, 9.815, 7.677], [4.526, 5.854, 5.445], [8.869, 1.884, 8.819], [1.618, 4.95, 7.068], [1.617, 6.846, 9.373], [10.016, 7.933, 9.845], [5.209, 0.303, 10.498], [1.114, 2.551, 9.084], [8.682, 2.772, 6.267], [7.525, 8.033, 3.001], [2.522, 10.002, 5.252], [10.848, 0.814, 4.18], [7.413, 1.9, 0.329], [8.493, 10.008, 7.671], [0.507, 8.753, 3.807], [1.657, 6.694, 4.805], [0.68, 10.528, 7.384], [3.834, 3.526, 6.166], [6.581, 7.253, 6.862], [6.694, 7.593, 9.528], [2.863, 1.156, 7.251], [7.01, 5.465, 4.431], [7.759, 0.051, 5.422], [4.916, 1.071, 4.905], [10.575, 10.635, 9.841], [1.743, 6.035, 2.189], [3.481, 5.248, 0.373], [9.694, 5.422, 5.811], [10.855, 5.099, 0.338], [3.873, 0.831, 1.907], [9.032, 4.317, 2.562], [3.56, 9.327, 2.653], [8.629, 7.763, 5.549], [0.415, 3.556, 3.8], [2.449, 0.471, 10.15], [0.724, 2.474, 6.425], [9.639, 10.025, 1.563], [4.233, 7.076, 3.177], [7.077, 4.775, 7.384], [1.619, 3.249, 1.589], [7.742, 10.038, 10.498]], "Sn": [[2.959, 10.164, 0.788], [5.748, 1.319, 1.319], [8.037, 1.066, 7.166], [10.539, 7.298, 5.059], [10.26, 3.551, 5.463], [2.246, 7.757, 3.078], [5.887, 9.429, 9.778], [8.039, 6.09, 2.775], [2.377, 3.15, 7.575], [0.097, 4.921, 2.35], [7.257, 9.131, 6.284], [8.965, 0.767, 10.596], [5.568, 8.631, 2.89], [1.404, 0.687, 5.73]], "Zn": [[10.825, 9.05, 0.263], [1.864, 6.386, 0.252], [0.406, 3.166, 10.754], [8.244, 2.841, 1.78], [3.979, 1.607, 9.819], [4.803, 7.727, 5.987], [3.369, 7.442, 8.998], [6.724, 0.81, 4.051], [8.552, 3.77, 8.345], [0.383, 6.17, 8.114], [5.513, 3.551, 7.185], [7.882, 9.22, 1.434], [4.748, 0.493, 6.874], [1.808, 8.907, 6.722], [3.623, 0.032, 3.796], [10.077, 9.112, 8.303]]}}, "run_times": ["r²SCAN response to a field in our DFT code, 4 runs (99 to 104 atoms): 24 to 38 s each on one H100."]}